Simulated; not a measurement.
{"formula": "MgZnSe2", "space_group": "P3m1", "property": "point defect", "of": {"defect": "interstitial H"}, "method": {"name": "r²SCAN+rVV10 supercell at one k-point, searched from several starting structures in PBEsol, corrected for its size, and set against HSE06's band edges", "program": "VASP 6.6.1, with our DFT code for the band edges and the permittivity, and pydefect 0.10.1 for the correction", "known_error": "Hydrogen's levels were 0.07 eV from measured ones on average in eight semiconductors; formation energies were 0.5 eV off for Schottky and Frenkel pairs, nearly all in halides, and a like calculation of neutral oxygen vacancies was 0.8 eV off."}, "notes": ["Charges from +1 to −1 were calculated, in a supercell of 48 atoms whose images lie 10.6 Å apart. There, at one mean-value k-point, away from Γ, VASP relaxed twelve defect structures with PBEsol, and then, with r²SCAN+rVV10, the best at each charge that the defect held. A relaxation stops, often at its first step in the second functional, once it is predicted to gain under 4 meV more in the first or 8 meV in the second, and that gain is counted. One that runs out of steps may have up to 50 meV left. The size correction (after Kumagai and Oba) uses a static permittivity of 8.0 to 8.1 by axis.", "H₂ is taken as no richer than at 1000 K and 1 bar, and all else is at 0 K.", "Only its likeliest places were calculated, so a lower one may have been missed. Only the nearest neighbours are listed, so longer bonds may be left out. HSE06 often makes so wide a gap too narrow, by a few tenths of an eV or, in the widest, by over 2 eV, so levels may lie further from one edge or both than is given, and one just inside the true gap may be missed. The edges' error also passes into the formation energies of charged states, and of those with a shallow or localised carrier.", "The remaining notes are on the crystal's structure and ground state.", "The gap in r²SCAN+rVV10 is typically 20 to 30% too narrow, by our tests."], "caution": "The crystal's structure or ground state is in some doubt; see the notes after the results.", "structure": {"cell": {"a": 4.086, "c": 6.706}, "sites": [["Mg", "1a", 0, 0, 0], ["Zn", "1b", "1/3", "2/3", 0.4989], ["Se", "1a", 0, 0, 0.6157], ["Se", "1b", "1/3", "2/3", 0.1341]], "relaxed_in": "r²SCAN+rVV10", "starting_structure": "a calculated one from the Open Quantum Materials Database"}, "values": {"host_band_gap_eV": 2.77, "stable_charges": [1, -1], "transition_levels": [{"charges": "+1/-1", "above_valence_band_eV": 1.62, "below_conduction_band_eV": 1.15}], "formation_energy_with_fermi_level_at_valence_band_top_eV": {"+1": 0.39, "-1": 3.63}, "formation_energy_with_fermi_level_in_mid_gap_eV": 1.77, "growth_for_these_energies": {"favours_the_defect": "most", "chemical_potentials_from_elements_at_0_K_eV": {"H": -0.71}, "in_equilibrium_with": ["H₂ gas at 1000 K and 1 bar"]}}, "ground_state": {"method": "r²SCAN+rVV10", "program": "our DFT code", "energy_above_hull_meV_per_atom": 33, "magnetic_order": "none"}, "notes_on_the_results": {"notes": ["Aligned by the mean electrostatic potential, HSE06's valence-band top lies 0.33 eV below r²SCAN+rVV10's, and its conduction-band bottom 0.21 eV above r²SCAN+rVV10's, whose gap is 2.23 eV with the supercell's settings. Unless it is said below, a deep level stays put while those edges move, so its depth changes by that edge's shift.", "The level (+1/−1) takes more than one electron at once (negative U), and there the charge 0 lies 0.43 eV higher with its electron self-trapped (and its self-interaction taken out).", "At a charge of +1, it has 1 Se at 1.48 Å, and one Zn atom has moved 0.8 Å away from it. At a charge of −1, it has 3 Mg at 1.99 to 2.01 Å.", "The following capture's numbers are only for information, and aren't settled, since one of its two states is never stable. At a charge of 0 the defect can capture a hole from the valence-band top, which frees 2.05 eV. The atoms then move, by 4.4 amu^½ Å in mass-weighted distance, and give 1.04 eV to phonons, so the emission peaks at 1.01 eV. Of that relaxation, 0.10 eV is the correction for the cell's size, mostly for the ions' polarisation beyond it. The motion and its forces are only those within the cell. By the forces that set off that motion, the phonons' mean energy is 126 meV, and so the Huang–Rhys factor is 8.3. That makes the band 0.85 eV wide at half its height in the cold, and 0.86 eV at 300 K. The two states' parabolas cross 0.24 eV up, which is the classical barrier to capture without light. Any error in HSE06's gap passes into these energies. This capture is at the level (+1/0), 2.05 eV above the valence-band top and 0.72 eV below the conduction-band bottom. That isn't among the levels above, since the state at a charge of 0 misses being stable by 0.43 eV where it comes nearest. In that state the electron traps itself. 37% of its orbital is on one Se, with 20% on one Zn and 13% on one H nearby. The Se's bond to H, of 1.48 Å, lengthens by 0.34 Å, its 2 bonds to Zn, of 2.56 Å, shorten by 0.10 Å, and its bond to Mg, of 2.65 Å, shortens by 0.10 Å. The Se moves 0.24 Å relative to those neighbours.", "With the Fermi level at the valence-band top, the formation energy is 2.44 eV at a charge of 0. By these runs that charge is never stable.", "The remaining notes are on the crystal's structure and ground state.", "Another structure of this formula, one from Alexandria in space group Pna2_1, lies 9 meV per atom below the crystal."]}, "run_times": {"this_property": ["Our DFT code, r²SCAN single point, 2 runs (4 atoms): 5 s (450 k-points) and 6 s (144 k-points) on 4 vCPUs (AMD EPYC).", "Our DFT code, r²SCAN single point with band energies, 2 runs (4 atoms, 144 k-points): 4 s (bands at 4 k-points) and 6 s (bands at 82 k-points) on 4 vCPUs (AMD EPYC).", "Our DFT code, HSE06 single point (4 atoms, 144 k-points): 14 s on 16 vCPUs (AMD EPYC).", "Our DFT code, r²SCAN single point with band energies (4 atoms, 240 k-points, bands at 4 k-points): 7 s on 4 vCPUs (AMD EPYC).", "Our DFT code, r²SCAN DFPT Γ-point phonons, permittivity and Born charges with their ground state (4 atoms, 196 k-points, further k-points of its own for the field's response): 58 s on 4 vCPUs (AMD EPYC).", "pydefect, finite-size charge corrections, 16 runs: 2 to 3 s each on 4 vCPUs (AMD EPYC), summing to 35 s.", "Its runs, timed or not, include those on the perfect crystal, and any on an element, but not those behind its hull of competing phases."]}}